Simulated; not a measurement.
{"formula": "Hf4Bi3S", "space_group": "Pmmn", "property": "orbital make-up of the electronic states", "method": {"name": "r²SCAN+rVV10, with Löwdin's projections of the states", "program": "our DFT code", "known_error": "In our tests on 61 crystals, our DFT code and VASP agreed within 0.05 eV on a centre and 1 point on a share nine times in ten, but another choice of orbitals often changes a share by 10 to 60% of itself, and typically moves a centre by 0.1 eV, or by 0.3 for an early metal's d and 0.7 for a metal's p."}, "notes": ["Our DFT code projects the states on free atoms' orbitals, made orthogonal by Löwdin's method, and our own script averages over energy, so counts and shares are approximate.", "A shell's centre is the mean energy of the middle 80% of its filled states, over all its element's atoms, and its marks are the means around their 10% and 90% points. Its count includes its share of the bonds, so a formally empty shell has one too.", "Energies are from the Fermi level, and states are counted down to −17 eV. A shell may have gaps between its marks, so its centre is a mean and needn't be a level. Weight in a distant band can pull a mark far out, and the centre too.", "Densities of states are of both spins, and are converged to about 5%, except beside narrow peaks and in dips. Those at the Fermi level are averaged over about 0.1 eV, so beside a steep edge they take in its tail.", "The rest of the states lies in shells that aren't named, such as most elements' outer s, or in no orbital, as between the atoms. Most metals' empty p shells aren't projected on, so their neighbours' counts and shares take in part of that weight.", "These states are calculated without spin–orbit coupling, which would split Bi 6p and Hf 5d."], "values": {"filled_shells": {"Hf 5d": {"electrons_per_atom": 3.1, "centre_eV": -1.99, "lower_mark_eV": -7.0, "upper_mark_eV": -0.4}, "Bi 6s": {"electrons_per_atom": 1.7, "centre_eV": -10.74, "lower_mark_eV": -11.6, "upper_mark_eV": -6.1}, "Bi 6p": {"electrons_per_atom": 3.4, "centre_eV": -2.38, "lower_mark_eV": -4.6, "upper_mark_eV": -0.6}, "S 3p": {"electrons_per_atom": 4.5, "centre_eV": -4.89, "lower_mark_eV": -5.9, "upper_mark_eV": -2.6}}, "states_at_the_fermi_level_per_eV_per_atom": 0.39, "mean_states_per_eV_per_atom_in_ranges_from_the_fermi_level": {"−1.5 to 0 eV": 0.83, "−0.3 to 0 eV": 0.54, "0 to 0.3 eV": 0.31, "0 to 1.5 eV": 0.36}, "shares_at_the_fermi_level_percent": {"Hf 5d": 56, "Bi 6p": 33, "S 3p": 3, "Bi 6s": 2, "the rest": 5}, "states_at_the_fermi_level_per_eV_per_atom_of_its_element": {"Hf 5d": 0.44, "Bi 6s": 0.025, "Bi 6p": 0.34, "S 3p": 0.1}}, "structure": {"origin_choice": 2, "cell": {"a": 5.197, "b": 10.441, "c": 7.474}, "sites": [["Hf", "2a", 0.25, 0.25, 0.1047], ["Hf", "2b", 0.25, 0.75, 0.1465], ["Hf", "4e", 0.25, 0.511, 0.8844], ["Bi", "2a", 0.25, 0.25, 0.6829], ["Bi", "4e", 0.25, 0.0085, 0.3098], ["S", "2b", 0.25, 0.75, 0.8019]], "relaxed_in": "r²SCAN+rVV10", "starting_structure": "a calculated one from the Alexandria database"}, "ground_state": {"method": "r²SCAN+rVV10", "program": "our DFT code", "energy_above_hull_meV_per_atom": 83, "magnetic_order": "none"}, "notes_on_the_results": {"notes": ["Within 1.5 eV of the Fermi level the density of states, per eV and atom and averaged over about 0.1 eV, is highest (1.21) at −0.95 eV. It stays above half of that from −1.88 to −0.23 eV, which reaches beyond those 1.5 eV. Within 1.5 eV of the Fermi level it is lowest (0.17) at +0.55 eV."]}, "run_times": {"this_property": ["Our DFT code, r²SCAN+rVV10 single point with density of states (16 atoms, 140 k-points, 819-point k-mesh for the density of states): 2.0 min on 16 vCPUs (Intel Xeon)."]}}